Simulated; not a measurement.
{"formula": "DyNiO3", "space_group": "Pnma", "property": "electric field gradients and quadrupole couplings", "method": {"name": "r²SCAN+U (U = 2.4 eV on Ni)", "program": "our DFT code", "known_error": "In our tests on 74 crystals, none a known magnet or with a U, 83 quadrupole couplings lay typically 10% from the measured ones, but small ones can be far off, and in four salts with nearly degenerate d orbitals Fe's Mössbauer splittings were mostly 1.6 to 3 times too large."}, "notes": ["The gradients are for atoms at rest. Vzz is the tensor's principal value of largest size. A coupling is the size of eQVzz/h, for the isotope's tabulated quadrupole moment Q (Stone, IAEA, INDC(NDS)-0833, 2021). A site's number counts its element's sites in the structure's order.", "The gradient at Ni is less sure than the known error says. In our repeats of gradients over 0.3 × 10²¹ V/m² that passed our other checks, our DFT code's and VASP's sizes differed by over a quarter at 17 of 48 sites of Ni and 12 of 44 of Ir, against 4% of all others.", "The gradients are those of the magnetic state, whose order, uneven filling of the orbitals or slight distortion can give a site a gradient or an asymmetry that the structure's symmetry forbids. Where it makes a site's atoms differ, the largest is given. An NQR line leaves out the hyperfine field of that order, which would split it.", "In our tests on five metals of lanthanides with 4f in the core, each relaxed in both codes, our DFT code's and VASP's gradients at atoms other than the lanthanide and Pt differed by up to a quarter, and small ones and their asymmetries by more.", "Any hyperfine field from the 4f moments of Dy is left out.", "The remaining notes are on the crystal's structure and ground state.", "Dy is calculated as trivalent, with its 4f electrons held in the core, so their moment and levels are left out. Its PAW file is pslibrary's, regenerated with an added f projector that was set by agreement with VASP.", "r²SCAN+U can choose the wrong magnetic order, or give one to a crystal that really has none."], "caution": "Some of these results are doubtful; see the notes after them.", "structure": {"cell": {"a": 5.531, "b": 7.393, "c": 5.166}, "sites": [["Dy", "4c", 0.0754, 0.25, 0.4799], ["Ni", "4a", 0, 0, 0], ["O", "4c", 0.4726, 0.25, 0.6], ["O", "8d", 0.1951, 0.5502, 0.6964]], "relaxed_in": "r²SCAN+U (U = 2.4 eV on Ni)", "starting_structure": "a calculated one from the Materials Project"}, "values": {"sites": {"Dy": {"Vzz_1e21_V_per_m2": null}, "Ni": {"Vzz_1e21_V_per_m2": -0.93, "asymmetry": 0.49, "isotope": "61Ni", "quadrupole_coupling_size_MHz": 3.66, "highest_NQR_line_MHz": 1.9}, "O1": {"Vzz_1e21_V_per_m2": 11.5, "asymmetry": 0.25, "Vzz_axis": "along b", "isotope": "17O", "quadrupole_coupling_size_MHz": 7.11, "highest_NQR_line_MHz": 2.11}, "O2": {"Vzz_1e21_V_per_m2": 11.4, "asymmetry": 0.04, "Vzz_axis": "at 14° to its shortest bond (to Ni)", "isotope": "17O", "quadrupole_coupling_size_MHz": 7.04, "highest_NQR_line_MHz": 2.11}}}, "ground_state": {"method": "r²SCAN+U", "program": "our DFT code", "energy_above_hull_meV_per_atom": 0, "magnetic_order_without_4f_moments": "ferromagnetic"}, "notes_on_the_results": {"notes": ["In 10²¹ V/m², Vzz comes out as −12.4 (asymmetry 0.00) at Dy. That isn't given as a value, since the 4f electrons are frozen as a round shell, which leaves out their own gradient.", "By Löwdin's projections, O1's p orbital along the axis of Vzz holds 1.51 electrons, and the two across it 1.75 each on average; O2's p orbital along the axis of Vzz holds 1.52 electrons, and the two across it 1.75 each on average. These counts move charge from anions to cations, so they compare only between sites with like neighbours, and to about 0.03 electron. In our tests such counts followed large changes of a gradient, but not always those of about 10%.", "At Ni, a coarser mesh of k-points may change the gradient by up to a quarter, or by 0.04 × 10²¹ V/m² where it is small.", "The remaining notes are on the crystal's structure and ground state.", "Learned potentials relaxed some other structures of this formula and put them higher, and DFT didn't calculate them, so one may still be lower.", "The electrons with a U may settle in several states, and this is the lowest that a search found in this cell.", "The crystal comes out as a metal with its U, which suits insulators: a U favours moments, and an order of charges or orbitals that would open a gap can be missed."]}, "run_times": {"this_property": ["Our DFT code, r²SCAN+U single point with electric field gradients, 2 runs (20 atoms, spin-polarised): 55 s (420 k-points) and 93 s (864 k-points) on 16 vCPUs (AMD EPYC).", "Our DFT code, r²SCAN+U single point (20 atoms, 420 k-points, spin-polarised): 80 s on 16 vCPUs (AMD EPYC).", "Together these used 61 vCPU-minutes."]}}